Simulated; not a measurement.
{"formula": "Fe5Si", "space_group": "P-3m1", "property": "magnetic moments under pressure", "method": {"name": "r²SCAN, from cells of slightly less and more volume with the shape and atoms relaxed, at 0 K", "program": "dft", "known_error": "In our tests of r²SCAN on three strongly magnetic metals, the net moment's fall with pressure was within 12% of the measured one in two of them, but three times too small in YFe₂, and in 29 crystals whose d ln m/d ln V was 1 or more, another meta-GGA found no magnetic order in half, and typically differed by a factor of two in the rest."}, "notes": ["The remaining notes are on the crystal's structure and ground state.", "r²SCAN puts the magnetic metals Cr, Fe and Co too low in energy beside many of their compounds, so one that has been made can seem unstable, most of all where that element is among its competing phases.", "r²SCAN can give a metal moments that are too large, or that the real one lacks, and can choose the wrong order."], "structure": {"cell": {"a": 4.006, "c": 4.949}, "sites": [["Fe", "1a", 0, 0, 0], ["Fe", "2d", "1/3", "2/3", 0.1762], ["Fe", "2d", "1/3", "2/3", 0.6751], ["Si", "1b", 0, 0, 0.5]], "relaxed_in": "r²SCAN", "starting_structure": "a calculated one from the Alexandria database"}, "values": {"log_moment_slope_with_log_volume": 0.8, "hydrostatic_bulk_modulus_GPa": 174}, "ground_state": {"method": "r²SCAN", "program": "dft", "energy_above_hull_meV_per_atom": 1, "magnetic_order": "ferromagnetic"}, "notes_on_the_results": {"notes": ["With 2% less and more volume (steps of 0.02 in ln V), and the shape and atoms relaxed, in the same magnetic order, the pressure changes by +3.56 and −3.38 GPa, which is a bulk modulus of 174 GPa. Each 1% of volume changes a by 0.36% and c by 0.28%.", "The integral of the spin density's size, which is 2.31 μB per atom, changes by −1.72% when squeezed and by +1.48% when stretched, so d ln m/d ln V is 0.80. The net moment changes by −0.212 and +0.174 μB per formula unit."]}, "run_times": {"this_property": ["r²SCAN relaxation in a fixed cell, 5 runs (6 atoms, 1,152 k-points, spin-polarised): from 8 s (2 steps) to 13 s (3 steps) on 16 vCPUs (AMD EPYC), summing to 52 s."]}}